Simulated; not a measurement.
{"step": "Rh(CH3C(O)CHC(CH2)O)(acac)2* → Rh(acac)2* + CH3C(O)CHC(CH2)O*", "covered_by": "Si*, 25 in the cell, or 15.9 a nm²", "abbreviations": {"acac": "acetylacetonate, C5H7O2"}, "face": "Rh(111)", "about": "Part of a network of reactions for the thermal atomic layer deposition of Rh on itself. The slab was cut from the crystal at rev-vdW-DF2's lattice (a = 3.811 Å), and is 6.6 Å thick, with its lowest 50% of atoms held. In rev-vdW-DF2's tests of this slab with Cl, CO and an adatom, a finer k-mesh than the energies' moved an energy of adsorption by up to 0.01 eV (0.6%), a wider cell (where the site was the same) by 0.04 eV (2.1%), and more held layers by 0.06 eV (3.0%), where the percentages are of those energies' mean size. The clean slab has no moment in rev-vdW-DF2, but r²SCAN+rVV10 has a magnetic state that is 3 meV an atom lower, which isn't used.", "method": "Plane-wave PAW DFT in our DFT code. rev-vdW-DF2 made the structures and vibrations, from starts that learned potentials proposed, and r²SCAN+rVV10, optB88-vdW and RPBE are single points on those structures. optB88-vdW is close kin to rev-vdW-DF2, so their agreement shows little. RPBE has no dispersion, so it binds large fragments too weakly, to the slab and to each other. A star marks what is adsorbed. Energies are electronic, with no zero-point energy unless they say so. PET-MAD ran with D3 dispersion. The slab is Rh100, with its lowest 50 atoms held, in a cell of 1.57 nm² by 30 Å, with a dipole correction. Its k-mesh is 2×2 shifted for structures and 3×3 for energies, which are extrapolated from a Gaussian smearing of 0.2 eV. Each energy had a search for lower electronic states. rev-vdW-DF2's also tested for a magnet, and the other methods have spin only where it found one. In a bond or a structure the slab's atoms are marked (s) and the layer's (l), and z is from the slab's highest atom under the layer alone. Atoms count as bonded within 1.22 times the sum of their covalent radii plus 0.1 Å, and hollows of different stacking aren't told apart. Wavenumbers are with the slab held still, so by the reduced mass the stretch of a bond to one of its atoms is too low, by up to about half where that atom is much the lighter. The layer is held still too, so the stretch of a heavy atom's bond to one of its light atoms can be several times too low. The layer serves as the surface. Its atoms stay near their places in the lowest arrangement found in which all touch the slab, and none of the slab's moves by over about 1.8 Å. Each energy is taken against that layer alone. Whatever the equation names is added to the whole layer. Whether such a layer would form, or last at a process's temperature, isn't tested here. Each reactant and product is at its lowest found, in a cell of its own with the whole layer.", "the_layer_alone_in_rev-vdW-DF2": {"copies_by_their_bonds": {"Si to 3 Rh": 25}, "contacts_of_bonding_length_between_copies": {"Si–Si": 75}}, "search": "The learned potential PET-MAD began 32 scans, and refined the lowest. DFT tried 2 of its lowest paths, and a lower one may exist. Moves between sites are taken to be faster than the step.", "known_errors": ["Against 15 barriers of small molecules on Ru, Rh, Ir and NiAl, derived from measurements (three are those of functionals that match molecular beams, one of them RPBE), the mean absolute error was 0.41 eV (46% of the mean size) in rev-vdW-DF2, 0.50 (55%) in r²SCAN+rVV10, 0.35 (39%) in optB88-vdW and 0.16 (18%) in RPBE. On average rev-vdW-DF2 put the 7 from the gas 0.56 eV (77%) too low, the 5 splittings on the surface 0.29 eV (31%) too low and the 3 recombinations 0.28 eV (22%) too high. In rev-vdW-DF2, 29 differences between them of over 0.2 eV (0.87 on average) were 58% off, and 86% had the right sign. So rev-vdW-DF2 missed our pass mark (0.2 eV and 25%, with differences under 50% off and 85% right in sign). RPBE met it. Trends between faces are barely tested. No measured case had a halogen, a precursor or a large ligand, or was on Mo or a silicide.", "In all 26 whole reactions that were checked against tabulated enthalpies (of metal halides, carbonyls and RuO₄), all four methods put the way from the gaseous precursor to the film too far uphill, by a mean 1.6 to 1.9 eV a molecule (47% to 57% of the mean size). Their spread doesn't show this error, and how it's shared among the steps is unknown.", "That check is of clean faces. Among spectators only two values were checked, water's binding among O on Ru and CO's barrier to burning among O on Rh (with 0.44 of a layer, against the measured 0.5), and the mean absolute error was 0.18 eV (20% of the mean size) in rev-vdW-DF2, 0.33 (37%) in r²SCAN+rVV10, 0.18 (21%) in optB88-vdW and 0.27 (30%) in RPBE. These are too few for a pass.", "A lower arrangement may exist. A fragment that is no step's reactant has seldom had such a start.", "Of 161 random states and tops on covered faces, a search twice as long from another seed found one lower by over 0.1 eV for 29 (18%), by 1.12 eV at most, and only a higher one for 25. It found one for 1 of the 2 that had none.", "In 14 random cases with no spin in the narrower cells, VASP's r²SCAN+rVV10 gave the saddles' heights over their two ends within 0.008 eV of this program's on average (1.0% of their mean size), and 0.04 eV at worst."], "outcome": "The top is a saddle that was converged on DFT's forces, with a negative curvature along its mode. DFT relaxations from its two sides gave the structures before and after it. Those could stop at 0.05 eV/Å, so either may be a shelf and no true minimum. The saddle's mode hardly changes the reacting Rh–O distance, so it's mainly another motion, such as a turn, a slide or an approach to the slab.", "top_above_the_reactants_eV": {"covered": {"rev-vdW-DF2": 0.07, "r²SCAN+rVV10": 0.09, "optB88-vdW": 0.1, "RPBE": 0.07, "range": "0.03 eV, of values near zero (0.03 eV without RPBE)"}, "clean": {"rev-vdW-DF2": 0.96, "r²SCAN+rVV10": 1.09, "optB88-vdW": 0.92, "RPBE": 0.56}}, "top_above_the_products_eV": {"covered": {"rev-vdW-DF2": 2.11, "r²SCAN+rVV10": 2.69, "optB88-vdW": 1.97, "RPBE": 2.12, "range": "0.72 eV, 32% of their mean size (0.72 eV without RPBE)"}, "clean": {"rev-vdW-DF2": 1.35, "r²SCAN+rVV10": 1.5, "optB88-vdW": 1.24, "RPBE": 1.39}}, "reaction_energy_eV": {"covered": {"rev-vdW-DF2": -2.04, "r²SCAN+rVV10": -2.6, "optB88-vdW": -1.87, "RPBE": -2.04, "range": "0.73 eV, 34% of their mean size (0.73 eV without RPBE)", "signs": "agree"}, "clean": {"rev-vdW-DF2": -0.39, "r²SCAN+rVV10": -0.4, "optB88-vdW": -0.33, "RPBE": -0.82}}, "rise_of_the_top_from_the_clean_face_eV": {"rev-vdW-DF2": 0.11, "r²SCAN+rVV10": 0.05, "optB88-vdW": 0.03, "RPBE": -0.97, "range": "1.08 eV, 372% of their mean size (0.08 eV without RPBE)", "signs": "differ, but only by RPBE's"}, "rates": {"about": "By transition-state theory, at kT/h over the highest in free energy of the top and the two sides, with no tunnelling, diffusion or count of equivalent paths. Where two fragments meet, a constant is per site, and is to be multiplied by both coverages. The adsorbate's atoms vibrate harmonically on a rigid slab, with imaginary modes and those under 50 cm⁻¹ raised to that, which understates the entropy of what is loosely bound. They leave out the layer's own vibrations and the entropy of its arrangements.", "°C": [200, 300, 400], "forward": {"rev-vdW-DF2_zero_point_change_to_the_top_eV": -0.01, "rev-vdW-DF2_prefactor_over_the_top_at_300_°C_per_s": "2.9e+12", "log10_rate_constant_per_s": {"rev-vdW-DF2": [11.8, 12.0, 12.1], "r²SCAN+rVV10": [11.6, 11.8, 11.9], "optB88-vdW": [11.5, 11.7, 11.8], "RPBE": [11.8, 11.9, 12.0], "range": [0.3, 0.3, 0.3], "range_without_RPBE": [0.3, 0.3, 0.3]}}, "backward": {"rev-vdW-DF2_zero_point_change_to_the_top_eV": 0.01, "rev-vdW-DF2_prefactor_over_the_top_at_300_°C_per_s": "1.2e+13", "log10_rate_constant_per_s": {"rev-vdW-DF2": [-9.5, -5.6, -2.8], "r²SCAN+rVV10": [-15.7, -10.7, -7.1], "optB88-vdW": [-8.0, -4.3, -1.7], "RPBE": [-9.6, -5.6, -2.8], "range": [7.7, 6.4, 5.4], "range_without_RPBE": [7.7, 6.4, 5.4]}}}, "in_rev-vdW-DF2": {"apart": {"Rh(CH3C(O)CHC(CH2)O)(acac)2*": "Rh to 1 Si; C to 1 Si (×3); O to 1 Si (×3); O to 2 Si", "Rh(acac)2*": "Rh to 3 Si; C to 1 Si (×4); O to 1 Si (×2)", "CH3C(O)CHC(CH2)O*": "O to 1 Si (×2); C to 1 Si (×2)"}, "along_the_path": {"before": {"eV_against_the_top_on_the_structures_mesh": -0.06, "parting_Rh1–O14_Å": 2.36, "bonded": "Rh to 1 Si; C to 1 Si (×3); O to 1 Si (×3); O to 2 Si"}, "top": {"eV_against_the_top_on_the_structures_mesh": 0.0, "parting_Rh1–O14_Å": 2.42, "bonded": "Rh to 1 Si; C to 1 Si (×3); O to 1 Si (×2); O to 2 Si (×2)"}, "after": {"eV_against_the_top_on_the_structures_mesh": -0.96, "parting_Rh1–O14_Å": 3.32, "bonded": "Rh to 3 Si; C to 1 Si (×3); O to 1 Si (×3); O to 2 Si"}}, "at_the_top": {"bonds_to_the_slab_Å": {"Rh1–Si(l)": [2.23], "C2–Si(l)": [1.97], "C5–Si(l)": [2.02], "O6–Si(l)": [1.65], "O14–Si(l)": [1.72], "C33–Si(l)": [1.98], "O34–Si(l)": [1.77, 2.23], "O42–Si(l)": [1.75, 1.97]}, "own_bonds_Å": {"C2–C5": 1.51, "C5–O6": 1.44, "C5–C7": 1.49, "C7–C9": 1.35, "C9–C10": 1.49, "C9–O14": 1.4, "C15–C19": 1.51, "Rh1–O20": 2.2, "C19–O20": 1.27, "C19–C21": 1.41, "C21–C23": 1.4, "C23–C24": 1.51, "Rh1–O28": 2.16, "C23–O28": 1.28, "C29–C33": 1.53, "C33–O34": 1.46, "Rh1–C35": 2.02, "C33–C35": 1.51, "Rh1–C37": 2.08, "C35–C37": 1.45, "C37–C38": 1.5, "C37–O42": 1.46}, "bader_charge_e": -5.43, "bader_charges_e": {"Rh1": 0.28, "C2": -0.58, "C5": -0.05, "O6": -1.31, "C7": -0.01, "C9": 0.45, "C10": 0.04, "O14": -1.33, "C15": 0.0, "C19": 0.78, "O20": -1.14, "C21": -0.08, "C23": 0.76, "C24": 0.01, "O28": -1.12, "C29": 0.01, "C33": -0.12, "O34": -1.3, "C35": -0.06, "C37": 0.29, "C38": 0.03, "O42": -1.42}, "work_function_eV": {"the_layer_alone": 5.15, "with_it": 3.92}, "wavenumbers_cm-1": "31 37 52 62 84 94 106 123 127 135 148 152 156 164 169 182 189 196 205 208 214 221 229 246 248 266 277 288 300 325 344 357 369 394 399 408 409 457 468 479 507 527 536 545 545 588 595 611 620 638 645 649 685 746 763 777 794 826 850 880 915 921 923 932 979 981 996 1002 1003 1006 1011 1013 1017 1028 1040 1046 1080 1089 1134 1140 1170 1182 1211 1241 1256 1336 1342 1343 1346 1357 1365 1370 1387 1408 1412 1412 1420 1422 1422 1425 1426 1435 1445 1503 1543 1619 2918 2922 2923 2928 2934 2949 2981 2983 2990 2993 2993 3006 3006 3007 3033 3038 3043 3047 3088 3105", "structure_Å": "Rh1 0.00 0.00 4.14; C2 5.38 0.02 3.75; H3 5.22 -0.80 4.47; H4 6.24 0.63 4.08; C5 4.11 0.82 3.57; O6 3.10 -0.18 3.35; C7 3.63 1.77 4.61; H8 4.33 2.13 5.37; C9 2.38 2.26 4.59; C10 1.80 3.26 5.53; H11 1.51 4.17 4.97; H12 2.54 3.54 6.30; H13 0.90 2.88 6.01; O14 1.47 1.84 3.61; C15 -2.84 3.20 5.55; H16 -3.68 2.82 4.93; H17 -2.45 4.08 5.03; H18 -3.22 3.49 6.53; C19 -1.77 2.14 5.63; O20 -1.28 1.74 4.53; C21 -1.35 1.70 6.90; H22 -1.85 2.12 7.77; C23 -0.29 0.80 7.14; C24 0.11 0.51 8.57; H25 -0.51 1.03 9.30; H26 1.17 0.79 8.72; H27 0.05 -0.58 8.75; O28 0.41 0.21 6.25; C29 -2.49 -3.57 4.71; H30 -1.71 -4.25 5.07; H31 -3.27 -4.17 4.21; H32 -2.95 -3.06 5.57; C33 -1.87 -2.51 3.80; O34 -2.95 -1.66 3.31; C35 -0.85 -1.77 4.63; H36 -1.12 -1.70 5.69; C37 0.55 -2.00 4.33; C38 1.62 -2.38 5.31; H39 1.52 -3.45 5.58; H40 2.62 -2.22 4.88; H41 1.53 -1.77 6.22; O42 0.64 -2.85 3.15; Si(l) 0.00 -0.32 1.93; Si(l) 5.77 -0.74 1.98; Si(l) 4.34 1.90 1.88; Si(l) 2.82 -0.68 1.80; Si(l) 1.56 2.16 1.92; Si(l) -1.01 -3.16 2.13; Si(l) -2.67 -0.49 2.01; Si(l) -4.12 -2.91 1.88; Si(l) 1.79 -2.91 1.84"}}, "notes": ["Rh(CH3C(O)CHC(CH2)O)(acac)2* is bound differently on the clean face (Rh to 1 Rh; C to 1 Rh (×8); O to 1 Rh (×5)), so the two faces' values are of unlike states.", "Rh(acac)2* is bound differently on the clean face (Rh to 2 Rh; C to 1 Rh (×5); O to 1 Rh (×3)), so the two faces' values are of unlike states.", "Some of the clean face's values are from a cell of another width.", "The two faces' tops are bound in unlike ways, so their difference includes a change of path."], "doubts": ["Some of these results are doubtful; see the notes after them."], "notes_on_the_results": {"doubts": ["On a rigid slab the saddle has no imaginary mode, so its lowest one is left out of the rates."]}, "run_times": ["a search for a fragment's layers with the learned potential PET-MAD (133 atoms): 6,800 s on 16 vCPUs (Intel Xeon).", "anneals by molecular dynamics, and relaxations with a learned potential, and not DFT (125 atoms): 88 s on one shared H100.", "relaxations with a learned potential, and not DFT (125 atoms): 2 s on one shared H100.", "rev-vdW-DF2 relaxation of a slab in our DFT code, 4 runs (125 atoms): 75 to 364 s each on 16 vCPUs (AMD EPYC, Intel Xeon).", "rev-vdW-DF2 single point on a slab in our DFT code, with a search for lower electronic states, 2 runs (125 atoms): 73 to 1,546 s each on 16 vCPUs (AMD EPYC, Intel Xeon).", "a search for a fragment's poses with the learned potential PET-MAD (167 atoms): 3,089 s on 16 vCPUs (Intel Xeon).", "a search for a step's saddles with the learned potential PET-MAD (167 atoms): 2,462 s on 16 vCPUs (AMD EPYC).", "rev-vdW-DF2 search for a saddle and its ends in our DFT code, with the learned potential PET-MAD choosing the steps (167 atoms): 3,425 s on 16 vCPUs (AMD EPYC).", "a run of our DFT code that needed more memory, 2 runs (125 to 167 atoms): 324 to 439 s each on 16 vCPUs (AMD EPYC).", "rev-vdW-DF2 single point on a slab in our DFT code, with a search for lower electronic states, 2 runs (125 to 167 atoms): 840 to 1,305 s each on 32 vCPUs (Intel Xeon).", "r²SCAN+rVV10 single point on a slab in our DFT code, with a search for lower electronic states, 2 runs (125 to 167 atoms): 394 to 612 s each on 16 vCPUs (AMD EPYC).", "optB88-vdW single point on a slab in our DFT code, with a search for lower electronic states, 2 runs (125 to 167 atoms): 126 to 168 s each on 16 vCPUs (AMD EPYC).", "RPBE single point on a slab in our DFT code, with a search for lower electronic states, 2 runs (125 to 167 atoms): 186 to 336 s each on 16 vCPUs (Intel Xeon).", "rev-vdW-DF2 force constants of an adsorbate by finite differences in our DFT code, 7 runs (167 atoms): 2,096 to 4,957 s each on 16 vCPUs (AMD EPYC, Intel Xeon)."]}